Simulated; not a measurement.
{"material": "TaAl₃ on Ge(111)", "family": "metallic compounds on silicon and germanium", "design": {"semiconductor": "Ge", "face": "(111)", "contact": "TaAl3"}, "name": "TaAl₃ on Ge(111)", "semiconductor": "Ge", "semiconductor_face": "(111)", "contact": "TaAl3", "contact_structure": "relaxed from COD 4312726", "contact_space_group": "I4/mmm", "spin": "none, so any magnetic order is left out", "terminating_element": null, "segregated_element": null, "method": "Periodic cells of alternating semiconductor and contact, each with two interfaces and its own orientation of the contact, which takes the strain. The learned potential PET-MAD chose each cell's endings and arrangement. Our DFT code then relaxed all but the semiconductor's middle in r²SCAN (PAW, 480 eV). A barrier joins r²SCAN's Fermi level to the bulk's HSE06 band edges through the electrostatic potential in that middle, with spin–orbit coupling in the valence edge. It and the interface energy are means of the cell's two interfaces. The interface energy is against the bulk semiconductor and the strained contact, whose strain energy is the learned potential's, at the chemical potentials given, which are in the middle of any range that is left free, and against the pure element for any added atoms. That with no reservoir has each cell at the potentials that favour it least, of those that the two crystals allow. A relaxation has settled once its forces are under 0.12 eV/Å and the next step promises under 0.03 eV, or once they are under 0.35 eV/Å and two steps have gained under 0.03 eV.", "check_against_measurements": {"summary": "This method failed its comparison with measurements on such contacts. Against published barriers of 12 compound contacts on Si and Ge, half of them sputtered nitrides and most with one reading, it was 0.30 eV off (root mean square). The difference between two contacts was 0.36 eV off, which is worse than the 0.26 eV of predicting none, and had the right sign in only 7 of 18 pairs that differ by 0.2 eV or more. Three of the nitrides, including the worst miss, had an amorphous layer at the interface, which the calculation lacks, but it fails without them too. SiGe and interface energies are unchecked. So these values are this method's, and aren't known to be a real contact's.", "properties": {}}, "known_limit": "In the comparison with measurements, six of the seven contacts on Ge whose electron barriers were calculated under 0.35 eV measure 0.49 to 0.60 eV. So a low calculated electron barrier on Ge, or a high one for holes, is probably not a real contact's.", "notes": ["every interface is clean and at 0 K; the search lets the outer 3 to 4 Å of each crystal mix, which for a reactive metal can take up most or all of the contact, as that may be only 11 Å thick", "the search is short and can miss the lowest arrangement, and the barriers have no image lowering or band bending", "the k-mesh is shifted to leave out the zone's centre, so states at a band's very edge aren't sampled; a negative barrier means that the Fermi level lies in the band, and its size is rough", "VASP supplied the band edges' small steps from the k-mesh to the true extrema, and the spin–orbit shift"], "caution": "Some of these results are doubtful; see the notes after them.", "electron_barrier_eV": 0.71, "hole_barrier_eV": -0.06, "hse06_band_gap_eV": 0.65, "interface_energy_J_per_m2": 1.26, "interface_energy_with_no_reservoir_J_per_m2": 1.39, "values_are": "means over the cells", "cells_without_a_result": 0, "barrier_standard_error_eV": 0.1, "barrier_standard_error_is": "from the 0.14 eV by which such a contact's cells usually scatter", "chemical_potentials_against_the_elements_eV": {"Ge": 0.0, "Ta": -0.74, "Al": -0.25}, "cells": [{"contact_face": "(101)", "contact_strains_percent": [-0.3, -6.2], "area_angstrom2": 83.7, "formula": "Al54Ge83Ta20", "electron_barrier_eV": 0.7, "hole_barrier_eV": -0.04, "interface_energy_J_per_m2": 1.25, "k_mesh": [4, 2, 1], "largest_force_eV_per_angstrom": 0.076, "relaxation_settled": true, "thickest_mixed_layer_angstrom": 0.5, "contact_atoms": 74, "contact_atoms_over_3.6_angstrom_from_the_semiconductors": 44, "structure_from_the_learned_potential": {"lattice_angstrom": [[0.0, 6.951, 0.0], [-12.04, 0.0, 0.0], [-4.061, 3.074, 36.143]], "species": ["Al", "Al", "Al", "Al", "Al", "Al", "Al", "Al", "Al", "Al", "Ta", "Ta", "Ta", "Ta", "Ta", "Ge", "Al", "Al", "Al", "Al", "Ge", "Ge", "Ge", "Ge", "Ge", "Ge", "Ge", "Ge", "Ge", "Ge", "Ge", "Ge", "Ge", "Ge", "Ge", "Ge", "Ge", "Ge", "Ge", "Ge", "Ge", "Ge", "Ge", "Ge", "Ge", "Ge", "Ge", "Ge", "Ge", "Ge", "Ge", "Ge", "Ge", "Ge", "Ge", "Ge", "Ge", "Ge", "Ge", "Ge", "Ge", "Ge", "Ge", "Ge", "Ge", "Ge", "Ge", "Ge", "Ge", "Ge", "Ge", "Ge", "Ge", "Ge", "Ge", "Ge", "Ge", "Ge", "Ge", "Ge", "Ge", "Ge", "Ge", "Ge", "Ge", "Ge", "Ge", "Ge", "Ge", "Ge", "Ge", "Ge", "Ge", "Ge", "Ge", "Ge", "Ge", "Ge", "Ge", "Ge", "Ge", "Ge", "Al", "Al", "Al", "Al", "Al", "Ta", "Ta", "Ta", "Ta", "Ta", "Al", "Al", "Al", "Al", "Al", "Al", "Al", "Al", "Al", "Al", "Al", "Al", "Al", "Al", "Al", "Ta", "Ta", "Ta", "Ta", "Ta", "Al", "Al", "Al", "Al", "Al", "Al", "Al", "Al", "Al", "Al", "Al", "Al", "Al", "Al", "Al", "Ta", "Ta", "Ta", "Ta", "Ta", "Al", "Al", "Al", "Al", "Al"], "cartesian_positions_angstrom": [[-0.967, 1.308, -14.561], [-5.78, 2.745, -14.511], [-8.183, -0.024, -14.515], [-10.593, 4.118, -14.531], [-3.385, 5.498, -14.5], [-10.876, -0.287, -13.669], [-8.454, 2.536, -13.607], [-1.258, 3.875, -13.659], [-6.067, 5.283, -13.544], [-3.71, 1.052, -13.564], [-11.245, 2.237, -12.762], [-8.815, 5.073, -12.742], [-6.391, 0.915, -12.734], [-3.966, 3.632, -12.736], [-1.575, 6.413, -12.731], [-1.854, 1.992, -11.964], [-11.54, 4.807, -11.912], [-9.123, 0.726, -11.852], [-6.787, 3.523, -11.634], [-4.389, 6.201, -11.59], [-11.785, 0.326, -10.972], [-9.674, 3.352, -10.938], [-7.27, 6.227, -10.882], [-2.314, 4.596, -10.948], [-4.887, 2.013, -10.85], [-4.045, 6.983, -8.905], [-2.028, 3.631, -8.643], [-6.006, 3.414, -8.807], [0.034, 0.094, -8.545], [-7.934, 6.885, -8.586], [-9.98, 3.483, -8.529], [-2.07, 1.215, -7.883], [0.019, 4.685, -7.79], [-4.085, 4.698, -7.815], [-9.959, 1.154, -7.764], [-5.966, 1.156, -7.776], [-7.957, 4.588, -7.749], [-6.02, 1.158, -5.325], [-8.027, 4.634, -5.325], [-2.007, 1.158, -5.325], [-4.013, 4.634, -5.325], [-10.033, 1.158, -5.325], [0.0, 4.634, -5.325], [-4.013, 2.317, -4.506], [-6.02, 5.793, -4.506], [0.0, 2.317, -4.506], [-2.007, 5.793, -4.506], [-8.027, 2.317, -4.506], [-10.033, 5.793, -4.506], [-4.013, 2.317, -2.048], [-6.02, 5.793, -2.048], [0.0, 2.317, -2.048], [-2.007, 5.793, -2.048], [-8.027, 2.317, -2.048], [-10.033, 5.793, -2.048], [-2.007, 3.476, -1.229], [-4.013, 6.951, -1.229], [-10.033, 3.476, -1.229], [0.0, 6.951, -1.229], [-6.02, 3.476, -1.229], [-8.027, 6.951, -1.229], [-2.007, 3.476, 1.229], [-4.013, 6.951, 1.229], [-10.033, 3.476, 1.229], [0.0, 6.951, 1.229], [-6.02, 3.476, 1.229], [-8.027, 6.951, 1.229], [0.0, 4.634, 2.048], [-2.007, 1.158, 2.048], [-8.027, 4.634, 2.048], [-10.033, 1.158, 2.048], [-4.013, 4.634, 2.048], [-6.02, 1.158, 2.048], [0.0, 4.634, 4.506], [-2.007, 1.158, 4.506], [-8.027, 4.634, 4.506], [-10.033, 1.158, 4.506], [-4.013, 4.634, 4.506], [-6.02, 1.158, 4.506], [-10.033, 5.793, 5.325], [0.0, 2.317, 5.325], [-6.02, 5.793, 5.325], [-8.027, 2.317, 5.325], [-2.007, 5.793, 5.325], [-4.013, 2.317, 5.325], [-10.12, 5.845, 7.738], [-8.102, 2.325, 7.765], [-6.043, 5.75, 7.797], [-0.054, 2.313, 7.778], [-1.942, 5.748, 7.826], [-3.953, 2.281, 7.865], [-8.093, -0.008, 8.518], [-6.054, 3.384, 8.55], [-10.128, 3.547, 8.567], [-4.007, 6.824, 8.659], [-12.054, 0.062, 8.832], [-1.972, 3.45, 8.894], [-10.758, 4.18, 10.866], [-1.195, 1.511, 10.884], [-8.389, 0.108, 10.921], [-6.051, 2.992, 10.954], [-3.728, 5.864, 10.973], [-11.295, -0.053, 11.588], [-1.66, 4.213, 11.578], [-4.098, 1.471, 11.824], [-8.902, 2.756, 11.831], [-6.52, 5.585, 11.878], [-9.248, 5.355, 12.725], [-11.658, 2.564, 12.72], [-2.029, 6.779, 12.734], [-4.428, 4.028, 12.738], [-6.83, 1.222, 12.743], [-11.989, 5.14, 13.52], [-2.318, 2.407, 13.539], [-9.602, 0.941, 13.576], [-4.752, 6.562, 13.611], [-7.171, 3.751, 13.622], [-2.611, 4.916, 14.487], [-5.02, 2.138, 14.496], [-0.213, 0.721, 14.49], [-9.857, 3.493, 14.49], [-7.45, 6.291, 14.5], [-10.168, 6.054, 15.372], [-7.76, 1.888, 15.385], [-2.92, 0.533, 15.365], [-0.516, 3.298, 15.36], [-5.34, 4.688, 15.388], [-8.063, 4.435, 16.283], [-5.652, 0.275, 16.282], [-0.83, 5.835, 16.277], [-10.468, 1.654, 16.281], [-3.236, 3.065, 16.275], [-8.366, 0.021, 17.167], [-5.955, 2.808, 17.166], [-1.13, 1.429, 17.154], [-10.769, 4.198, 17.162], [-3.536, 5.604, 17.154], [-11.05, 6.747, 18.059], [-8.65, 2.567, 18.06], [-3.824, 1.188, 18.05], [-1.414, 3.972, 18.054], [-6.241, 5.349, 18.061], [-8.947, 5.116, 18.963], [-6.539, 0.94, 18.958], [-1.707, 6.524, 18.95], [-11.347, 2.348, 18.956], [-4.12, 3.735, 18.94], [-6.847, 3.478, 19.845], [-4.426, 6.272, 19.837], [-11.649, 4.895, 19.842], [-9.243, 0.712, 19.848], [-2.015, 2.111, 19.837], [-7.156, 6.009, 20.747], [-4.736, 1.858, 20.719], [-11.947, 0.494, 20.749], [-9.564, 3.246, 20.757], [-2.313, 4.657, 20.728]]}, "structure_relaxed_in_r2scan": {"lattice_angstrom": [[0.0, 6.951, 0.0], [-12.04, 0.0, 0.0], [-3.989, 2.99, 36.218]], "species": ["Al", "Al", "Al", "Al", "Al", "Al", "Al", "Al", "Al", "Al", "Ta", "Ta", "Ta", "Ta", "Ta", "Ge", "Al", "Al", "Al", "Al", "Ge", "Ge", "Ge", "Ge", "Ge", "Ge", "Ge", "Ge", "Ge", "Ge", "Ge", "Ge", "Ge", "Ge", "Ge", "Ge", "Ge", "Ge", "Ge", "Ge", "Ge", "Ge", "Ge", "Ge", "Ge", "Ge", "Ge", "Ge", "Ge", "Ge", "Ge", "Ge", "Ge", "Ge", "Ge", "Ge", "Ge", "Ge", "Ge", "Ge", "Ge", "Ge", "Ge", "Ge", "Ge", "Ge", "Ge", "Ge", "Ge", "Ge", "Ge", "Ge", "Ge", "Ge", "Ge", "Ge", "Ge", "Ge", "Ge", "Ge", "Ge", "Ge", "Ge", "Ge", "Ge", "Ge", "Ge", "Ge", "Ge", "Ge", "Ge", "Ge", "Ge", "Ge", "Ge", "Ge", "Ge", "Ge", "Ge", "Ge", "Ge", "Ge", "Al", "Al", "Al", "Al", "Al", "Ta", "Ta", "Ta", "Ta", "Ta", "Al", "Al", "Al", "Al", "Al", "Al", "Al", "Al", "Al", "Al", "Al", "Al", "Al", "Al", "Al", "Ta", "Ta", "Ta", "Ta", "Ta", "Al", "Al", "Al", "Al", "Al", "Al", "Al", "Al", "Al", "Al", "Al", "Al", "Al", "Al", "Al", "Ta", "Ta", "Ta", "Ta", "Ta", "Al", "Al", "Al", "Al", "Al"], "cartesian_positions_angstrom": [[-0.995, 1.34, -14.581], [-5.829, 2.812, -14.538], [-8.229, 0.018, -14.551], [-10.634, 4.161, -14.553], [-3.417, 5.541, -14.527], [-10.907, -0.245, -13.653], [-8.484, 2.578, -13.654], [-1.282, 3.914, -13.685], [-6.088, 5.347, -13.581], [-3.769, 1.07, -13.55], [-11.273, 2.281, -12.754], [-8.861, 5.115, -12.753], [-6.438, 0.979, -12.771], [-4.003, 3.683, -12.758], [-1.618, 6.427, -12.731], [-1.886, 2.036, -12.011], [-11.562, 4.862, -11.922], [-9.126, 0.764, -11.893], [-6.832, 3.582, -11.721], [-4.507, 6.245, -11.494], [-12.026, 0.496, -10.946], [-9.716, 3.416, -10.913], [-7.266, 6.287, -10.848], [-2.366, 4.598, -10.925], [-4.979, 2.149, -10.807], [-4.077, 6.906, -8.888], [-2.039, 3.618, -8.631], [-5.976, 3.393, -8.729], [0.016, 0.091, -8.532], [-7.945, 6.889, -8.559], [-9.98, 3.482, -8.508], [-2.112, 1.181, -7.902], [0.01, 4.667, -7.801], [-4.071, 4.674, -7.772], [-9.973, 1.146, -7.773], [-5.964, 1.127, -7.757], [-7.954, 4.586, -7.751], [-6.02, 1.158, -5.325], [-8.027, 4.634, -5.325], [-2.007, 1.158, -5.325], [-4.013, 4.634, -5.325], [-10.033, 1.158, -5.325], [0.0, 4.634, -5.325], [-4.013, 2.317, -4.506], [-6.02, 5.793, -4.506], [0.0, 2.317, -4.506], [-2.007, 5.793, -4.506], [-8.027, 2.317, -4.506], [-10.033, 5.793, -4.506], [-4.013, 2.317, -2.048], [-6.02, 5.793, -2.048], [0.0, 2.317, -2.048], [-2.007, 5.793, -2.048], [-8.027, 2.317, -2.048], [-10.033, 5.793, -2.048], [-2.007, 3.476, -1.229], [-4.013, 6.951, -1.229], [-10.033, 3.476, -1.229], [0.0, 6.951, -1.229], [-6.02, 3.476, -1.229], [-8.027, 6.951, -1.229], [-2.007, 3.476, 1.229], [-4.013, 6.951, 1.229], [-10.033, 3.476, 1.229], [0.0, 6.951, 1.229], [-6.02, 3.476, 1.229], [-8.027, 6.951, 1.229], [0.0, 4.634, 2.048], [-2.007, 1.158, 2.048], [-8.027, 4.634, 2.048], [-10.033, 1.158, 2.048], [-4.013, 4.634, 2.048], [-6.02, 1.158, 2.048], [0.0, 4.634, 4.506], [-2.007, 1.158, 4.506], [-8.027, 4.634, 4.506], [-10.033, 1.158, 4.506], [-4.013, 4.634, 4.506], [-6.02, 1.158, 4.506], [-10.033, 5.793, 5.325], [0.0, 2.317, 5.325], [-6.02, 5.793, 5.325], [-8.027, 2.317, 5.325], [-2.007, 5.793, 5.325], [-4.013, 2.317, 5.325], [-10.141, 5.867, 7.745], [-8.098, 2.358, 7.771], [-6.053, 5.789, 7.804], [-0.077, 2.364, 7.749], [-1.978, 5.782, 7.779], [-3.928, 2.335, 7.884], [-8.114, 0.018, 8.493], [-6.054, 3.416, 8.54], [-10.138, 3.56, 8.532], [-4.015, 6.858, 8.644], [-12.116, 0.106, 8.737], [-1.953, 3.543, 8.869], [-10.762, 4.12, 10.835], [-1.102, 1.344, 10.825], [-8.307, 0.018, 10.901], [-5.968, 2.95, 10.929], [-3.68, 5.897, 10.96], [-11.267, -0.118, 11.704], [-1.531, 4.156, 11.452], [-4.039, 1.432, 11.869], [-8.884, 2.73, 11.881], [-6.463, 5.535, 11.904], [-9.183, 5.309, 12.726], [-11.587, 2.49, 12.742], [-1.981, 6.7, 12.768], [-4.382, 3.977, 12.721], [-6.785, 1.172, 12.724], [-11.955, 5.061, 13.563], [-2.236, 2.378, 13.522], [-9.549, 0.892, 13.609], [-4.706, 6.514, 13.638], [-7.123, 3.706, 13.636], [-2.592, 4.865, 14.523], [-4.974, 2.091, 14.512], [-0.162, 0.659, 14.52], [-9.811, 3.455, 14.525], [-7.403, 6.253, 14.529], [-10.127, 6.012, 15.416], [-7.717, 1.85, 15.426], [-2.875, 0.492, 15.383], [-0.484, 3.238, 15.403], [-5.307, 4.638, 15.421], [-8.014, 4.392, 16.32], [-5.608, 0.229, 16.314], [-0.789, 5.782, 16.313], [-10.42, 1.609, 16.32], [-3.196, 3.014, 16.306], [-8.317, -0.02, 17.199], [-5.909, 2.763, 17.2], [-1.09, 1.377, 17.188], [-10.723, 4.154, 17.195], [-3.496, 5.558, 17.184], [-11.016, 6.708, 18.095], [-8.61, 2.533, 18.103], [-3.791, 1.146, 18.087], [-1.384, 3.927, 18.087], [-6.205, 5.311, 18.104], [-8.904, 5.083, 19.004], [-6.502, 0.901, 19.006], [-1.677, 6.481, 18.99], [-11.31, 2.31, 18.995], [-4.087, 3.695, 18.986], [-6.801, 3.44, 19.89], [-4.386, 6.229, 19.881], [-11.611, 4.854, 19.872], [-9.203, 0.677, 19.882], [-1.98, 2.068, 19.871], [-7.115, 5.96, 20.806], [-4.687, 1.813, 20.763], [-11.901, 0.454, 20.772], [-9.51, 3.219, 20.791], [-2.271, 4.606, 20.763]]}}, {"contact_face": "(101)", "contact_strains_percent": [-0.3, -6.2], "area_angstrom2": 83.7, "formula": "Al65Ge89Ta20", "electron_barrier_eV": 0.72, "hole_barrier_eV": -0.07, "interface_energy_J_per_m2": 1.26, "k_mesh": [4, 2, 1], "largest_force_eV_per_angstrom": 0.108, "relaxation_settled": true, "thickest_mixed_layer_angstrom": 0.0, "contact_atoms": 85, "contact_atoms_over_3.6_angstrom_from_the_semiconductors": 61, "structure_from_the_learned_potential": {"lattice_angstrom": [[0.0, 6.951, 0.0], [-12.04, 0.0, 0.0], [5.798, 2.916, 40.233]], "species": ["Ta", "Ta", "Ta", "Ta", "Ta", "Al", "Al", "Al", "Al", "Al", "Al", "Al", "Al", "Al", "Al", "Al", "Al", "Al", "Al", "Al", "Ge", "Ge", "Ge", "Ge", "Ge", "Ge", "Ge", "Ge", "Ge", "Ge", "Ge", "Ge", "Ge", "Ge", "Ge", "Ge", "Ge", "Ge", "Ge", "Ge", "Ge", "Ge", "Ge", "Ge", "Ge", "Ge", "Ge", "Ge", "Ge", "Ge", "Ge", "Ge", "Ge", "Ge", "Ge", "Ge", "Ge", "Ge", "Ge", "Ge", "Ge", "Ge", "Ge", "Ge", "Ge", "Ge", "Ge", "Ge", "Ge", "Ge", "Ge", "Ge", "Ge", "Ge", "Ge", "Ge", "Ge", "Ge", "Ge", "Ge", "Ge", "Ge", "Ge", "Ge", "Ge", "Ge", "Ge", "Ge", "Ge", "Ge", "Ge", "Ge", "Ge", "Ge", "Ge", "Ge", "Ge", "Ge", "Ge", "Ge", "Ge", "Ge", "Ge", "Ge", "Ge", "Ge", "Ge", "Ge", "Ge", "Al", "Al", "Al", "Al", "Al", "Ta", "Ta", "Ta", "Ta", "Ta", "Al", "Al", "Al", "Al", "Al", "Al", "Al", "Al", "Al", "Al", "Al", "Al", "Al", "Al", "Al", "Ta", "Ta", "Ta", "Ta", "Ta", "Al", "Al", "Al", "Al", "Al", "Al", "Al", "Al", "Al", "Al", "Al", "Al", "Al", "Al", "Al", "Ta", "Ta", "Ta", "Ta", "Ta", "Al", "Al", "Al", "Al", "Al", "Al", "Al", "Al", "Al", "Al", "Al", "Al", "Al", "Al", "Al"], "cartesian_positions_angstrom": [[-8.76, 2.187, -16.906], [-6.358, 4.978, -16.862], [-11.193, 6.332, -16.824], [-1.558, 3.562, -16.737], [-3.966, 0.787, -16.739], [-8.467, 6.595, -15.997], [-10.852, 3.789, -15.955], [-6.101, 2.412, -15.953], [-1.261, 0.982, -15.921], [-3.696, 5.182, -15.899], [-10.561, 1.296, -15.025], [-8.221, 4.109, -15.028], [-5.906, 6.874, -14.868], [-3.451, 2.73, -14.829], [-0.923, 5.438, -14.814], [-7.967, 1.533, -14.237], [-10.202, 5.683, -14.202], [-0.559, 2.819, -14.189], [-5.604, 4.317, -14.202], [-3.11, 0.186, -14.121], [-3.916, 2.339, -12.206], [-1.868, 5.791, -12.155], [-5.97, 5.837, -12.12], [-8.051, 2.323, -11.905], [-12.047, 2.363, -11.836], [-10.055, 5.817, -11.778], [-3.931, 0.004, -11.22], [-5.963, 3.466, -11.197], [-2.037, 3.519, -11.094], [-7.984, 6.937, -11.069], [-0.018, 0.044, -11.031], [-10.03, 3.488, -11.004], [-4.0, 0.007, -8.688], [-5.99, 3.464, -8.682], [-2.043, 3.512, -8.617], [-7.983, 6.92, -8.605], [-0.028, 0.011, -8.578], [-10.025, 3.456, -8.561], [-5.991, 1.161, -7.801], [-4.034, 4.662, -7.79], [-2.032, 1.184, -7.79], [-7.994, 4.605, -7.788], [-10.014, 1.126, -7.787], [-0.012, 4.631, -7.784], [-6.02, 1.158, -5.325], [-8.027, 4.634, -5.325], [-2.007, 1.158, -5.325], [-4.013, 4.634, -5.325], [-10.033, 1.158, -5.325], [0.0, 4.634, -5.325], [-4.013, 2.317, -4.506], [-6.02, 5.793, -4.506], [0.0, 2.317, -4.506], [-2.007, 5.793, -4.506], [-8.027, 2.317, -4.506], [-10.033, 5.793, -4.506], [-4.013, 2.317, -2.048], [-6.02, 5.793, -2.048], [0.0, 2.317, -2.048], [-2.007, 5.793, -2.048], [-8.027, 2.317, -2.048], [-10.033, 5.793, -2.048], [-2.007, 3.476, -1.229], [-4.013, 6.951, -1.229], [-10.033, 3.476, -1.229], [0.0, 6.951, -1.229], [-6.02, 3.476, -1.229], [-8.027, 6.951, -1.229], [-2.007, 3.476, 1.229], [-4.013, 6.951, 1.229], [-10.033, 3.476, 1.229], [0.0, 6.951, 1.229], [-6.02, 3.476, 1.229], [-8.027, 6.951, 1.229], [0.0, 4.634, 2.048], [-2.007, 1.158, 2.048], [-8.027, 4.634, 2.048], [-10.033, 1.158, 2.048], [-4.013, 4.634, 2.048], [-6.02, 1.158, 2.048], [0.0, 4.634, 4.506], [-2.007, 1.158, 4.506], [-8.027, 4.634, 4.506], [-10.033, 1.158, 4.506], [-4.013, 4.634, 4.506], [-6.02, 1.158, 4.506], [-10.033, 5.793, 5.325], [0.0, 2.317, 5.325], [-6.02, 5.793, 5.325], [-8.027, 2.317, 5.325], [-2.007, 5.793, 5.325], [-4.013, 2.317, 5.325], [-10.05, 5.781, 7.78], [-7.998, 2.266, 7.783], [-0.057, 2.369, 7.786], [-5.975, 5.724, 7.789], [-2.088, 5.856, 7.788], [-4.091, 2.276, 7.856], [-10.025, 3.437, 8.52], [-12.072, 0.042, 8.553], [-8.003, 6.863, 8.554], [-2.083, 3.554, 8.662], [-6.103, 3.432, 8.85], [-4.079, 6.912, 8.899], [-5.017, 1.985, 10.899], [-7.518, 6.258, 10.882], [-9.85, 3.361, 10.937], [-0.128, 0.462, 10.963], [-2.426, 4.514, 10.986], [-4.501, 6.212, 11.576], [-6.944, 3.519, 11.639], [-2.098, 1.973, 11.829], [-9.354, 0.712, 11.87], [-11.721, 4.83, 11.887], [-6.577, 0.906, 12.724], [-8.987, 5.066, 12.741], [-4.158, 3.643, 12.742], [-11.404, 2.246, 12.761], [-1.762, 6.387, 12.755], [-6.235, 5.284, 13.527], [-3.874, 1.056, 13.552], [-8.635, 2.525, 13.596], [-1.441, 3.848, 13.624], [-11.069, 6.661, 13.639], [-8.366, -0.028, 14.506], [-5.969, 2.744, 14.502], [-3.57, 5.495, 14.506], [-1.166, 1.321, 14.513], [-10.776, 4.122, 14.518], [-10.475, 1.574, 15.398], [-5.678, 0.169, 15.372], [-8.062, 4.366, 15.383], [-0.858, 5.724, 15.401], [-3.276, 2.93, 15.378], [-0.544, 3.189, 16.292], [-7.766, 1.816, 16.296], [-10.171, 5.984, 16.295], [-2.961, 0.402, 16.287], [-5.365, 4.585, 16.291], [-0.24, 0.652, 17.175], [-7.465, 6.221, 17.174], [-9.867, 3.444, 17.175], [-2.656, 4.811, 17.169], [-5.064, 2.036, 17.168], [-9.578, 0.898, 18.08], [-4.773, 6.442, 18.076], [-7.174, 3.673, 18.081], [-11.986, 5.063, 18.074], [-2.362, 2.271, 18.07], [-11.698, 2.52, 18.965], [-6.891, 1.122, 18.971], [-9.292, 5.301, 18.972], [-2.074, 6.68, 18.956], [-4.488, 3.894, 18.961], [-1.767, 4.147, 19.847], [-8.99, 2.763, 19.87], [-11.391, -0.015, 19.86], [-4.189, 1.359, 19.851], [-6.598, 5.533, 19.867], [-1.459, 1.61, 20.731], [-8.688, 0.212, 20.765], [-11.083, 4.394, 20.748], [-3.882, 5.77, 20.733], [-6.294, 2.985, 20.76], [-10.775, 1.848, 21.666], [-5.995, 0.428, 21.669], [-8.391, 4.61, 21.7], [-1.147, 6.011, 21.622], [-3.581, 3.214, 21.625], [-0.86, 3.465, 22.512], [-8.106, 2.049, 22.571], [-10.5, 6.239, 22.556], [-3.277, 0.677, 22.501], [-5.693, 4.834, 22.54]]}, "structure_relaxed_in_r2scan": {"lattice_angstrom": [[0.0, 6.951, 0.0], [-12.04, 0.0, 0.0], [5.792, 2.91, 40.27]], "species": ["Ta", "Ta", "Ta", "Ta", "Ta", "Al", "Al", "Al", "Al", "Al", "Al", "Al", "Al", "Al", "Al", "Al", "Al", "Al", "Al", "Al", "Ge", "Ge", "Ge", "Ge", "Ge", "Ge", "Ge", "Ge", "Ge", "Ge", "Ge", "Ge", "Ge", "Ge", "Ge", "Ge", "Ge", "Ge", "Ge", "Ge", "Ge", "Ge", "Ge", "Ge", "Ge", "Ge", "Ge", "Ge", "Ge", "Ge", "Ge", "Ge", "Ge", "Ge", "Ge", "Ge", "Ge", "Ge", "Ge", "Ge", "Ge", "Ge", "Ge", "Ge", "Ge", "Ge", "Ge", "Ge", "Ge", "Ge", "Ge", "Ge", "Ge", "Ge", "Ge", "Ge", "Ge", "Ge", "Ge", "Ge", "Ge", "Ge", "Ge", "Ge", "Ge", "Ge", "Ge", "Ge", "Ge", "Ge", "Ge", "Ge", "Ge", "Ge", "Ge", "Ge", "Ge", "Ge", "Ge", "Ge", "Ge", "Ge", "Ge", "Ge", "Ge", "Ge", "Ge", "Ge", "Ge", "Al", "Al", "Al", "Al", "Al", "Ta", "Ta", "Ta", "Ta", "Ta", "Al", "Al", "Al", "Al", "Al", "Al", "Al", "Al", "Al", "Al", "Al", "Al", "Al", "Al", "Al", "Ta", "Ta", "Ta", "Ta", "Ta", "Al", "Al", "Al", "Al", "Al", "Al", "Al", "Al", "Al", "Al", "Al", "Al", "Al", "Al", "Al", "Ta", "Ta", "Ta", "Ta", "Ta", "Al", "Al", "Al", "Al", "Al", "Al", "Al", "Al", "Al", "Al", "Al", "Al", "Al", "Al", "Al"], "cartesian_positions_angstrom": [[-8.756, 2.193, -16.902], [-6.356, 4.983, -16.869], [-11.188, 6.341, -16.83], [-1.559, 3.569, -16.732], [-3.957, 0.792, -16.735], [-8.462, 6.598, -15.989], [-10.846, 3.792, -15.943], [-6.089, 2.418, -15.953], [-1.239, 0.994, -15.902], [-3.694, 5.185, -15.902], [-10.552, 1.297, -15.008], [-8.217, 4.101, -15.003], [-5.917, 6.87, -14.864], [-3.448, 2.744, -14.783], [-0.89, 5.428, -14.801], [-7.94, 1.542, -14.226], [-10.221, 5.657, -14.197], [-0.55, 2.853, -14.158], [-5.6, 4.325, -14.198], [-3.111, 0.198, -14.097], [-3.909, 2.325, -12.139], [-1.881, 5.797, -12.129], [-5.964, 5.81, -12.087], [-8.028, 2.345, -11.89], [-12.045, 2.392, -11.813], [-10.037, 5.862, -11.784], [-3.946, -0.002, -11.159], [-5.943, 3.457, -11.133], [-2.031, 3.52, -11.053], [-7.966, 6.953, -11.058], [-0.013, 0.061, -11.036], [-10.021, 3.519, -11.022], [-4.008, -0.004, -8.639], [-6.005, 3.46, -8.638], [-2.053, 3.511, -8.589], [-7.997, 6.923, -8.599], [-0.036, 0.012, -8.584], [-10.035, 3.466, -8.576], [-6.009, 1.15, -7.793], [-4.043, 4.645, -7.772], [-2.03, 1.174, -7.785], [-8.013, 4.607, -7.786], [-10.028, 1.134, -7.796], [-0.015, 4.632, -7.788], [-6.02, 1.158, -5.325], [-8.027, 4.634, -5.325], [-2.007, 1.158, -5.325], [-4.013, 4.634, -5.325], [-10.033, 1.158, -5.325], [0.0, 4.634, -5.325], [-4.013, 2.317, -4.506], [-6.02, 5.793, -4.506], [0.0, 2.317, -4.506], [-2.007, 5.793, -4.506], [-8.027, 2.317, -4.506], [-10.033, 5.793, -4.506], [-4.013, 2.317, -2.048], [-6.02, 5.793, -2.048], [0.0, 2.317, -2.048], [-2.007, 5.793, -2.048], [-8.027, 2.317, -2.048], [-10.033, 5.793, -2.048], [-2.007, 3.476, -1.229], [-4.013, 6.951, -1.229], [-10.033, 3.476, -1.229], [0.0, 6.951, -1.229], [-6.02, 3.476, -1.229], [-8.027, 6.951, -1.229], [-2.007, 3.476, 1.229], [-4.013, 6.951, 1.229], [-10.033, 3.476, 1.229], [0.0, 6.951, 1.229], [-6.02, 3.476, 1.229], [-8.027, 6.951, 1.229], [0.0, 4.634, 2.048], [-2.007, 1.158, 2.048], [-8.027, 4.634, 2.048], [-10.033, 1.158, 2.048], [-4.013, 4.634, 2.048], [-6.02, 1.158, 2.048], [0.0, 4.634, 4.506], [-2.007, 1.158, 4.506], [-8.027, 4.634, 4.506], [-10.033, 1.158, 4.506], [-4.013, 4.634, 4.506], [-6.02, 1.158, 4.506], [-10.033, 5.793, 5.325], [0.0, 2.317, 5.325], [-6.02, 5.793, 5.325], [-8.027, 2.317, 5.325], [-2.007, 5.793, 5.325], [-4.013, 2.317, 5.325], [-10.022, 5.765, 7.777], [-7.969, 2.25, 7.779], [-0.04, 2.353, 7.794], [-5.946, 5.714, 7.768], [-2.084, 5.864, 7.784], [-4.087, 2.253, 7.845], [-10.001, 3.412, 8.499], [-12.047, 0.01, 8.538], [-7.971, 6.836, 8.526], [-2.08, 3.555, 8.604], [-6.075, 3.41, 8.822], [-4.075, 6.886, 8.903], [-5.053, 2.027, 10.858], [-7.477, 6.265, 10.845], [-9.871, 3.391, 10.907], [-0.149, 0.467, 10.938], [-2.39, 4.446, 10.965], [-4.547, 6.204, 11.494], [-6.92, 3.545, 11.674], [-2.099, 1.974, 11.878], [-9.326, 0.704, 11.894], [-11.722, 4.838, 11.904], [-6.606, 0.927, 12.727], [-9.01, 5.072, 12.725], [-4.164, 3.666, 12.742], [-11.408, 2.256, 12.731], [-1.762, 6.395, 12.725], [-6.241, 5.306, 13.552], [-3.908, 1.051, 13.535], [-8.638, 2.538, 13.609], [-1.444, 3.861, 13.644], [-11.073, 6.671, 13.643], [-8.381, -0.025, 14.522], [-5.986, 2.762, 14.511], [-3.564, 5.507, 14.515], [-1.174, 1.331, 14.519], [-10.784, 4.125, 14.53], [-10.474, 1.58, 15.425], [-5.675, 0.185, 15.4], [-8.062, 4.37, 15.417], [-0.851, 5.738, 15.417], [-3.28, 2.936, 15.383], [-0.547, 3.197, 16.308], [-7.773, 1.821, 16.31], [-10.179, 5.988, 16.313], [-2.962, 0.413, 16.297], [-5.367, 4.597, 16.301], [-0.247, 0.662, 17.193], [-7.472, 6.23, 17.196], [-9.874, 3.45, 17.199], [-2.661, 4.822, 17.183], [-5.069, 2.05, 17.186], [-9.581, 0.901, 18.1], [-4.774, 6.45, 18.085], [-7.178, 3.678, 18.095], [-11.99, 5.068, 18.092], [-2.368, 2.278, 18.083], [-11.698, 2.522, 18.992], [-6.889, 1.13, 18.994], [-9.289, 5.305, 19.0], [-2.073, 6.686, 18.98], [-4.484, 3.903, 18.981], [-1.771, 4.152, 19.855], [-8.994, 2.767, 19.879], [-11.394, -0.013, 19.872], [-4.193, 1.365, 19.852], [-6.597, 5.542, 19.868], [-1.464, 1.616, 20.764], [-8.693, 0.219, 20.786], [-11.088, 4.398, 20.775], [-3.885, 5.777, 20.76], [-6.296, 2.993, 20.777], [-10.778, 1.851, 21.689], [-5.995, 0.424, 21.694], [-8.382, 4.613, 21.722], [-1.154, 6.011, 21.641], [-3.586, 3.215, 21.645], [-0.859, 3.47, 22.555], [-8.101, 2.061, 22.61], [-10.494, 6.243, 22.594], [-3.271, 0.682, 22.541], [-5.685, 4.839, 22.575]]}}], "notes_on_the_results": {"notes": ["at hole barriers under 0.02 eV the Fermi level is inside r²SCAN's own valence band, whose holes may hold the barrier up", "the search could add or remove atoms at the chemical potentials given, as if from a reservoir, and the interface energy includes what that gained; had the two crystals been their only source, with pure elements left over, the same cells would give 1.39 J/m², or less if those elements reacted in turn"]}, "run_times": ["structure search with the learned potential PET-MAD, 4 runs (157 to 194 atoms): 795 to 1,180 s each on 16 vCPUs (AMD EPYC, Intel Xeon).", "r²SCAN relaxation in our DFT code, 2 runs (157 to 174 atoms): 257 to 339 s each on 16 vCPUs (AMD EPYC, Intel Xeon).", "r²SCAN single point in our DFT code (157 atoms): 855 s on 16 vCPUs (Intel Xeon).", "r²SCAN single point in our DFT code (174 atoms): 158 s on 16 vCPUs (Intel Xeon)."]}